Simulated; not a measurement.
{"material": "AlN with B on 8.33% of the cation sites, as a (0001) film at +1% biaxial strain", "wanted": "its permittivity, stiffness and piezoelectric constants", "series": ["AlN with 4 X on cation sites, in a cell of 48 formula units, as a film at +1% strain: the element X changes", "AlN with n B on cation sites, in a cell of 48 formula units, as a film at +1% strain: the number n changes", "AlN with 4 B on cation sites, in a cell of 48 formula units, as a film: the strain changes", "Wurtzites with 4 B on cation sites, in a cell of 48 formula units, as a film at +1% strain: the host changes"], "method": "Plane-wave PAW DFT in our DFT code, at 0 K, in a neutral periodic cell of 48 formula units, Al44B4N48, with a smooth cutoff centred at 570 eV (510 in HSE06). Structures were searched with the learned potential PET-MAD, and relaxed on the forces of r²SCAN+rVV10. The cations are in one fixed quasi-random arrangement. The film is a bulk cell with no surfaces, whose plane is held at this strain from the same composition's stress-free wurtzite phase (positive is tensile). Its height is free. Values in r²SCAN, PBEsol and LDA are each relaxed again in that functional, on its own lattice. Gaps are between the last filled and the first empty level on four k-points that include Γ, after a search for lower electronic states, and HSE06's are on the r²SCAN+rVV10 structures. Optical permittivities and Born charges are by perturbation theory, on k-points that our DFT code refines. The ions' harmonic response, the stiffness and the Berry phases are by finite differences on the k-point (¼, ¼, ¼).", "definitions": "Permittivities are relative and at fixed strain, stiffnesses are at fixed field, and piezoelectric constants are the proper ones. All are those of one domain, with no part from moving walls, hopping defects or a change of phase. Axis 3 is c, from a cation to the anion that it bonds along c, and the tensors are averaged about it. d33f = e33/C33 and e31f = e31 − e33·C13/C33 are a clamped film's, kt² = e33²/(e33² + ε₀·ε33·C33), and the sound speed is the longitudinal one at open circuit. Stiffnesses are the slopes of the stress in the strained state, and C13 is that of σ3. The effective polar frequency is that at which one vibration with all the Born charges' strength would give the ions' part of the permittivity. The shifts are means along axis 3, for a field or a strain along it, and linearity is tested only there. Coordinations are Hoppe's effective ones.", "known_errors": ["Mean errors of r²SCAN+rVV10 against measurements at room temperature, with marks that were set beforehand: undoped wurtzites' stiffness, 5% on 15 values (mark 10%); undoped wurtzites' piezoelectric constants, 17% on 6 values (mark 20%); undoped wurtzites' static permittivity, 8% on 5 values (mark 15%); AlScN's stiffness, 5% on 14 values (mark 10%) and 8% on 6 changes with doping (mark 50%); AlScN's piezoelectric constants e, 10% on 11 values (mark 20%) and 22% on 2 changes with doping (mark 50%); AlScN's piezoelectric constants d, 13% on 7 values (mark 30%); d33 in wurtzite alloys other than AlScN, 57% on 4 values (mark 30%), which misses; their gain in d33, 37% on 6 changes with doping (mark 50%); AlN alloys' coupling, 36% on 7 values (mark 30%) and 65% on 2 changes with doping (mark 50%), which misses; AlN alloys' sound speed, 6% on 5 values (mark 7%) and 20% on 3 changes with doping (mark 50%); AlN alloys' static permittivity, 19% on 8 values (mark 20%); wurtzites' optical permittivity, 12% on 11 values (mark 10%) and 37% on 5 changes with doping (mark 50%), which misses.", "For AlN and its alloys alone, the sizes were off by these amounts: static permittivity −35 to +15% (9 values); constants e −13 to +24% (14 values); constants d −22 to +28% (9 values); coupling −4 to +94% (7 values); stiffness −16 to +14% (19 values); optical permittivity −6 to −3% (3 values).", "Most alloys' measured values are films' or resonators', and laboratories differ by up to about half, so that error may not all be the method's. Strained films, GaN's piezoelectric constants and hosts other than AlN, GaN and ZnO weren't checked against measurements.", "Against denser k-meshes, in three alloys, the semilocal permittivities, stiffnesses and e33 moved by 0.2% at most, and the shears' e by under 2%.", "In 8 polar cells VASP, along our DFT code's patterns of shifts, differed on average by 12.6% in the ions' part of ε33, 1.2% in e33 and 0.3% in C33.", "In 12 nitride alloys, the standard deviation between two or three quasi-random arrangements was 0 to 8% in e33, 1 to 12% in d33f and 0 to 5% in ε33."], "phases": {"wurtzite": {"static_permittivity_33": {"r²SCAN+rVV10": 9.76, "r²SCAN": 9.78, "PBEsol": 10.38, "LDA": 10.08}, "static_permittivity_11": {"r²SCAN+rVV10": 8.4, "r²SCAN": 8.44, "PBEsol": 8.81, "LDA": 8.58}, "optical_permittivity_33": {"r²SCAN+rVV10": 4.46, "r²SCAN": 4.44, "PBEsol": 4.85, "LDA": 4.74}, "optical_permittivity_11": {"r²SCAN+rVV10": 4.3, "r²SCAN": 4.28, "PBEsol": 4.65, "LDA": 4.56}, "e33_C_per_m2": {"r²SCAN+rVV10": 1.63, "r²SCAN": 1.57, "PBEsol": 1.75, "LDA": 1.81}, "e31_C_per_m2": {"r²SCAN+rVV10": -0.48, "r²SCAN": -0.45, "PBEsol": -0.55, "LDA": -0.58}, "e15_C_per_m2": {"r²SCAN+rVV10": -0.15, "r²SCAN": -0.13, "PBEsol": -0.21, "LDA": -0.23}, "d33f_pm_per_V": {"r²SCAN+rVV10": 4.42, "r²SCAN": 4.28, "PBEsol": 5.15, "LDA": 5.11}, "e31f_C_per_m2": {"r²SCAN+rVV10": -0.97, "r²SCAN": -0.92, "PBEsol": -1.12, "LDA": -1.17}, "thickness_coupling_kt2_percent": {"r²SCAN+rVV10": 7.7, "r²SCAN": 7.2, "PBEsol": 8.9, "LDA": 9.4}, "C33_GPa": {"r²SCAN+rVV10": 368, "r²SCAN": 367, "PBEsol": 339, "LDA": 355}, "C11_GPa": {"r²SCAN+rVV10": 402, "r²SCAN": 400, "PBEsol": 375, "LDA": 394}, "C12_GPa": {"r²SCAN+rVV10": 129, "r²SCAN": 126, "PBEsol": 126, "LDA": 133}, "C13_GPa": {"r²SCAN+rVV10": 112, "r²SCAN": 109, "PBEsol": 111, "LDA": 117}, "C44_GPa": {"r²SCAN+rVV10": 131, "r²SCAN": 131, "PBEsol": 120, "LDA": 125}, "sound_speed_along_c_km_per_s": {"r²SCAN+rVV10": 11.05, "r²SCAN": 11.04, "PBEsol": 10.72, "LDA": 10.87}, "gap_eV": {"r²SCAN+rVV10": 4.74, "r²SCAN": 4.75, "PBEsol": 3.97, "LDA": 4.26, "HSE06": 5.49}, "lattice_constants_A": {"r²SCAN+rVV10": [3.092, 4.878], "r²SCAN": [3.095, 4.884], "PBEsol": [3.1, 4.884], "LDA": [3.076, 4.846]}, "what_explains_them_in_r²SCAN+rVV10": {"c_over_a": 1.578, "mean_u": 0.3841, "least_and_most_buckling_of_a_column_A": [0.51, 0.7], "volume_per_cation_site_A3": 20.19, "density_g_per_cm3": 3.26, "by_element": {"Al": {"coordination": 4.0, "bond_A": 1.892, "bader_charge_e": 2.5, "born_charge_11_33_e": [2.53, 2.71], "shift_against_N_pm_per_MV_per_cm": 0.22, "shift_against_N_pm_per_percent_of_strain": 1.04}, "B": {"coordination": 4.0, "bond_A": 1.668, "bader_charge_e": 2.18, "born_charge_11_33_e": [2.38, 2.33], "shift_against_N_pm_per_MV_per_cm": 0.22, "shift_against_N_pm_per_percent_of_strain": -0.19}, "N": {"coordination": 3.8, "bond_A": 1.86, "bader_charge_e": -2.47, "born_charge_11_33_e": [-2.52, -2.68]}}, "mean_stress_in_the_plane_GPa": 4.8, "effective_polar_frequency_11_33_per_cm": [653, 609], "ions'_part_of_the_permittivity_33": {"linear": 5.3, "between fields of ±1 MV/cm": 5.3}, "with_the_ions_clamped": {"e33_C_per_m2": -0.4, "C33_GPa": 474}, "ions'_part_of_e33_C_per_m2": {"linear": 2.02, "between strains of ±0.5%": 2.02}}}}, "changes": {"from": "AlN with B on 8.33% of the cation sites, as a (0001) film at 0% biaxial strain", "the wurtzite phase's static permittivity along c": {"r²SCAN+rVV10": 0.15, "r²SCAN": 0.13, "PBEsol": 0.2, "LDA": 0.19, "methods_agree_on_the_sign": "yes"}, "the wurtzite phase's e33, in C/m²": {"r²SCAN+rVV10": 0.24, "r²SCAN": 0.23, "PBEsol": 0.24, "LDA": 0.23, "methods_agree_on_the_sign": "yes"}, "the wurtzite phase's d33 with its plane clamped, in pm/V": {"r²SCAN+rVV10": 0.91, "r²SCAN": 0.9, "PBEsol": 1.03, "LDA": 1.0, "methods_agree_on_the_sign": "yes"}, "the wurtzite phase's thickness coupling kt², in %": {"r²SCAN+rVV10": 2.3, "r²SCAN": 2.2, "PBEsol": 2.4, "LDA": 2.5, "methods_agree_on_the_sign": "yes"}, "the wurtzite phase's C33, in GPa": {"r²SCAN+rVV10": -28, "r²SCAN": -27, "PBEsol": -28, "LDA": -30, "methods_agree_on_the_sign": "yes"}}, "r²SCAN+rVV10_structure_of_the_wurtzite_phase": {"cell_A": [[9.276, 0.0, 0.0], [0.0, 10.711, 0.0], [0.0, 0.0, 9.756]], "fractional_positions": {"Al": "0.0008 0.9978 0.0004; 0.1683 0.2500 0.0000; 0.9993 0.1669 0.2497; 0.1731 0.4176 0.2548; 0.0048 0.0009 0.5001; 0.1724 0.2472 0.5004; 0.9998 0.1659 0.7512; 0.1725 0.4156 0.7432; 0.0014 0.4994 0.0002; 0.1692 0.7503 0.9994; 0.9972 0.6664 0.2500; 0.1724 0.9176 0.2556; 0.0062 0.5021 0.5007; 0.1737 0.7469 0.5009; 0.9990 0.6670 0.7510; 0.1700 0.9165 0.7434; 0.3341 0.9995 0.9983; 0.4986 0.2539 0.9931; 0.3367 0.1631 0.2535; 0.4967 0.4234 0.2526; 0.4942 0.2541 0.5044; 0.3354 0.1696 0.7449; 0.3344 0.4993 0.9921; 0.5022 0.7484 0.0039; 0.3379 0.6598 0.2544; 0.4992 0.9149 0.2549; 0.4960 0.7475 0.4944; 0.3388 0.6607 0.7438; 0.4985 0.9162 0.7438; 0.6646 0.0002 0.9998; 0.8327 0.2514 0.0011; 0.6647 0.1700 0.2499; 0.8307 0.4236 0.2513; 0.6599 0.0037 0.5004; 0.8332 0.2525 0.5005; 0.6649 0.1726 0.7505; 0.8279 0.4173 0.7496; 0.6625 0.5032 0.9987; 0.8280 0.7474 0.0047; 0.8282 0.9134 0.2513; 0.6562 0.5013 0.4983; 0.8306 0.7492 0.4945; 0.6616 0.6626 0.7490; 0.8306 0.9151 0.7491", "B": "0.3352 0.9993 0.5059; 0.5005 0.4170 0.7472; 0.3406 0.4947 0.5072; 0.6645 0.6667 0.2558", "N": "0.9999 0.9959 0.1956; 0.1695 0.2493 0.1956; 0.0011 0.1691 0.4423; 0.1882 0.4224 0.4521; 0.9992 0.9984 0.6926; 0.1660 0.2483 0.6916; 0.9997 0.1662 0.9452; 0.1673 0.4162 0.9374; 0.0034 0.4988 0.1951; 0.1705 0.7499 0.1957; 0.0025 0.6698 0.4420; 0.1875 0.9229 0.4511; 0.9997 0.5000 0.6932; 0.1691 0.7465 0.6929; 0.9988 0.6680 0.9459; 0.1684 0.9169 0.9380; 0.3361 0.9983 0.1891; 0.4995 0.2563 0.1899; 0.3361 0.1480 0.4500; 0.4790 0.4235 0.4452; 0.3355 0.0025 0.6727; 0.5001 0.2697 0.6980; 0.3338 0.1654 0.9383; 0.4990 0.4189 0.9181; 0.3338 0.4993 0.1835; 0.5162 0.7415 0.2026; 0.3344 0.6443 0.4504; 0.4805 0.9234 0.4493; 0.3515 0.4901 0.6795; 0.5013 0.7494 0.6863; 0.3355 0.6665 0.9389; 0.4990 0.9148 0.9392; 0.6640 0.0013 0.1946; 0.8319 0.2541 0.1941; 0.6627 0.1722 0.4437; 0.8318 0.4210 0.4448; 0.6646 0.0041 0.6928; 0.8340 0.2508 0.6932; 0.6661 0.1676 0.9432; 0.8309 0.4188 0.9441; 0.6631 0.5182 0.1980; 0.8139 0.7402 0.2004; 0.6640 0.6674 0.4230; 0.8313 0.9189 0.4439; 0.6474 0.4915 0.6940; 0.8290 0.7462 0.6887; 0.6651 0.6670 0.9391; 0.8321 0.9147 0.9442"}}, "run_times": ["one phase's search with PET-MAD, and its r²SCAN+rVV10 relaxations in our DFT code (96 atoms): 126 s on 4 vCPUs (AMD EPYC).", "one phase's search with PET-MAD, and its r²SCAN+rVV10 relaxations in our DFT code (96 atoms): 102 s on 8 vCPUs (AMD EPYC).", "one phase's r²SCAN+rVV10 relaxations in our DFT code as a clamped film, with starts and steps from PET-MAD (96 atoms): 139 s on 4 vCPUs (AMD EPYC).", "r²SCAN+rVV10 relaxations and responses to fields and strains, for 1 phase, in our DFT code (96 atoms): 694 s on 8 vCPUs (AMD EPYC).", "the phases relaxed again in r²SCAN, in our DFT code, with steps from PET-MAD (96 atoms): 64 s on 4 vCPUs (AMD EPYC).", "r²SCAN relaxations and responses to fields and strains, for 1 phase, in our DFT code (96 atoms): 455 s on 8 vCPUs (AMD EPYC).", "the phases relaxed again in PBEsol, in our DFT code, with steps from PET-MAD (96 atoms): 49 s on 4 vCPUs (AMD EPYC).", "PBEsol relaxations and responses to fields and strains, for 1 phase, in our DFT code (96 atoms): 325 s on 8 vCPUs (AMD EPYC).", "the phases relaxed again in LDA, in our DFT code, with steps from PET-MAD (96 atoms): 57 s on 4 vCPUs (AMD EPYC).", "LDA relaxations and responses to fields and strains, for 1 phase, in our DFT code (96 atoms): 255 s on 8 vCPUs (AMD EPYC).", "HSE06 single points in our DFT code, with a search for lower electronic states (96 atoms): 12 s on one H100."]}